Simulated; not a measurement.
{"reaction": "Hf(NMe2)4 + H2S → Hf(NMe2)3(SH) + HNMe2", "what": "Exchange of NMe2 in tetrakis(dimethylamido)hafnium (TDMAH) with H2S, in the gas", "ligands": {"NMe2": "dimethylamido", "SH": "sulfanyl"}, "about": "Each species is calculated as one uncharged molecule in vacuum, in its lowest form found, whatever its form in a real solid, liquid or vapour. Molecules are chosen to fill series, and some have never been made.", "series": ["Exchange of NMe2 in M(NMe2)4 with H2S, in the gas", "Exchange of X in HfX4 with H2S, in the gas", "Exchange of NMe2 in Hf(NMe2)4 with a co-reactant, in the gas"], "method": {"program": "The DFT code, in Gaussian basis sets, with all electrons and scalar relativity (X2C).", "structures": "Shapes, conformers and spins were searched with the learned potential OrbMol-v2. The lowest few of each spin were then relaxed in PBE0-D3(BJ), which also gave the harmonic vibrations. That used x2c-TZVPPall on C and H, and the energies' basis on other atoms.", "energies": "Single points on those structures, each with a search for lower electronic states, in x2c-TZVPPall (quadruple zeta from K on) with added diffuse functions, and with no counterpoise correction. Open shells are unrestricted, and so is a singlet where that lowers it. Each species has the spin that is lowest in ωB97M-V, which is the main method. ωB97M(2) is a double hybrid.", "CCSD(T)": "On restricted Hartree–Fock orbitals, in x2c-TZVPPall, plus MP2's change on going to x2c-QZVPPall with added diffuse functions. Hf to Hg instead have cc-pwCVTZ-PP and cc-pwCVQZ-PP, with core potentials. The valence is correlated, with any shells just under it, and the rest is frozen. It isn't extrapolated to a complete basis.", "thermal_terms": "An ideal gas at 1 bar, of rigid rotors with PBE0-D3(BJ)'s unscaled harmonic vibrations. The entropy of modes under about 100 cm⁻¹ is damped by Grimme's formula. Only one conformer counts, so entropies and free energies of floppy molecules are rough. All the methods share these terms, and the spin–orbit shift.", "charges_and_bond_orders": "Intrinsic charges and spin populations come from the DFT code's own form of intrinsic atomic orbitals, and bond orders are Wiberg–Mayer indices in similar orbitals.", "spin_orbit_coupling": "Its shift is that of self-consistent two-component PBE0, in a triple-zeta basis with spin–orbit core potentials on heavy atoms. A light degenerate radical has its first-order lowering instead, and a free F, Cl or Br atom has its hydride's shift plus that lowering (an atom's from the DFT code's built-in PBE atom)."}, "check_against_measurements": "This reaction counts as unchecked, as the check had too few cases like it. On 30 measured exchange enthalpies (nearly all the mean, per ligand, of replacing all of a centre's halides, methyls or hydrides with HF or water), ωB97M-V is off by a mean of 5 kJ/mol (11%), and passes the marks that were set beforehand.", "check_of_the_search": "Of 139 random reactions that were searched again, with 2.5 times the effort and other random starts, 0 of 263 species and 2 of 32 saddles came out over 4 kJ/mol lower. The largest fall in a barrier was 41 kJ/mol (13%). The reaction enthalpies moved by a mean of 0.1 kJ/mol (0.04%). That leaves out 1 whose repeat hadn't ended.", "products_less_reactants": {"enthalpy_at_298_K_kJ_per_mol": {"ωB97M-V": -40.3, "PBE0-D3(BJ)": -45.2, "r²SCAN-D4": -43.8, "ωB97M(2)": -41.3, "CCSD(T)": -39.2}, "agreement": "The 5 values agree on its sign. They span 6 kJ/mol, or 15% of ωB97M-V's.", "its_parts_kJ_per_mol": {"ωB97M-V electronic energy": -52.0, "spin–orbit shift": 0.1, "PBE0-D3(BJ) zero-point energy": 15.1, "heating to 298 K": -3.5}, "PBE0-D3(BJ)_entropy_at_298_K_J_per_mol_K": 19, "ωB97M-V_Gibbs_energy_at_1_bar_kJ_per_mol": {"298 K": -46, "500 K": -51, "700 K": -56}, "D3(BJ)_dispersion's_part_of_PBE0's_value_kJ_per_mol": 5.9}, "barrier": {"path": "One step, in the reactant's spin, in which one molecule of the co-reactant binds to the centre, and passes a hydrogen to the leaving ligand's donor atom. No other mechanism was searched, and one may be faster. Any complex of the two reactants isn't calculated here. Where a Lewis acid meets a base such as NH3 or H2O, the barrier from their complex can be higher by 100 kJ/mol or more.", "search": "It's the lowest found in 40 tries with the learned potential OrbMol-v2, refined in PBE0-D3(BJ). Only the potential's own saddle, which lies close by, was followed downhill to both sides.", "check_against_measurements": "This kind of step is unchecked, as the check had no such case. A check on 9 measured activation energies (of β-hydride elimination from alkyls of B, Al and Ga, and of the decay of SiH4, Si2H6 and GeH4) missed its marks, as only 5 gave a saddle in PBE0. With ωB97M-V added for such saddles, 9 of the same cases give one, and ωB97M-V is off by a mean of 10 kJ/mol (6.3%), and most on Si2H6, whose saddle lies under its products. Its changes between like molecules are 83% off, and too few are clear for a verdict.", "notes": ["The saddle lies below the separate reactants, which first bind to each other."], "from_the_separate_reactants_to_the_saddle_without_tunnelling": {"enthalpy_at_298_K_kJ_per_mol": {"ωB97M-V": -0.1, "PBE0-D3(BJ)": -12.5, "r²SCAN-D4": -14.3, "ωB97M(2)": -1.7, "CCSD(T)": -2.2}, "agreement": "The 5 values leave its sign open, as at least one is within 4 kJ/mol of zero. They span 14 kJ/mol.", "its_parts_kJ_per_mol": {"ωB97M-V electronic energy": 0.5, "spin–orbit shift": 0.1, "PBE0-D3(BJ) zero-point energy": 3.7, "heating to 298 K": -4.5}, "PBE0-D3(BJ)_entropy_at_298_K_J_per_mol_K": -162, "ωB97M-V_Gibbs_energy_at_1_bar_kJ_per_mol": {"298 K": 48, "500 K": 81, "700 K": 113}, "D3(BJ)_dispersion's_part_of_PBE0's_value_kJ_per_mol": -21.9}, "saddle_in_PBE0-D3(BJ)": {"imaginary_wavenumber_cm⁻¹": 369, "breaking": [{"bond": "S–H", "length_Å": 1.488, "order": 0.67}, {"bond": "Hf–N", "length_Å": 2.122, "order": 0.68}], "forming": [{"bond": "N–H", "length_Å": 1.553, "order": 0.23}, {"bond": "Hf–S", "length_Å": 3.087, "order": 0.18}], "moving_hydrogen's_intrinsic_charge_e": 0.16, "centre's_intrinsic_charge_e": 1.39, "atoms_Å": "Hf 0.000 0.000 0.000; C -2.818 1.203 -0.178; N -1.827 0.381 -0.831; C -2.326 -0.150 -2.074; H -3.092 2.072 -0.793; H -3.745 0.643 0.018; H -2.448 1.573 0.780; H -3.230 -0.758 -1.920; H -1.580 -0.777 -2.565; H -2.592 0.650 -2.781; C 1.566 -2.489 0.855; N 0.837 -1.847 -0.214; C 0.742 -2.707 -1.368; H 2.598 -2.722 0.557; H 1.608 -1.848 1.739; H 1.096 -3.437 1.155; H 0.198 -2.221 -2.179; H 0.226 -3.647 -1.128; H 1.736 -2.970 -1.759; C 2.769 1.446 0.404; N 1.390 1.604 -0.005; C 0.973 2.988 -0.014; H 3.057 0.392 0.378; H 2.934 1.814 1.424; H 3.452 1.993 -0.260; H -0.066 3.075 -0.342; H 1.046 3.441 0.984; H 1.588 3.592 -0.695; C -1.394 -0.907 2.466; N -0.429 0.053 1.985; C 0.081 0.883 3.040; H -1.770 -1.529 1.648; H -0.959 -1.583 3.217; H -2.263 -0.417 2.929; H 0.805 1.600 2.651; H -0.720 1.452 3.536; H 0.581 0.292 3.822; S 1.142 0.546 -2.816; H 1.404 1.201 -1.505; H 0.184 1.434 -3.119"}}, "rates": {"method": "Transition-state theory for this one path, with no tunnelling or recrossing, for a free precursor molecule in 100 Pa of the co-reactant. It's capped where the step or its reverse would outrun the collisions of hard spheres 5 Å across. Where the two bind by over about 90 kJ/mol, most of the precursor can be held as their complex, and reacts more slowly than this. It's the forward rate alone, in the high-pressure limit, so a small molecule at a reactor's pressure can be far slower, and a surface far faster. The rates aren't checked against measurements, and an error of 10 kJ/mol changes one 8-fold at 300 °C. The methods share their entropies, whose error can be tenfold too, and isn't in the spread.", "200 °C": {"log10_of_the_rate_per_s": {"ωB97M-V": 1.6, "PBE0-D3(BJ)": 2.9, "r²SCAN-D4": 3.1, "ωB97M(2)": 1.7, "CCSD(T)": 1.8}, "spread_across_methods_in_powers_of_ten": 1.6, "in_ωB97M-V": {"set_by": "the saddle", "ΔH_kJ_per_mol": 0, "log10_of_the_prefactor_of_exp(−ΔH/RT)_per_s": 1.6}}, "300 °C": {"log10_of_the_rate_per_s": {"ωB97M-V": 1.6, "PBE0-D3(BJ)": 2.8, "r²SCAN-D4": 2.9, "ωB97M(2)": 1.8, "CCSD(T)": 1.8}, "spread_across_methods_in_powers_of_ten": 1.3, "in_ωB97M-V": {"set_by": "the saddle", "ΔH_kJ_per_mol": 1, "log10_of_the_prefactor_of_exp(−ΔH/RT)_per_s": 1.8}}, "400 °C": {"log10_of_the_rate_per_s": {"ωB97M-V": 1.7, "PBE0-D3(BJ)": 2.7, "r²SCAN-D4": 2.8, "ωB97M(2)": 1.9, "CCSD(T)": 1.9}, "spread_across_methods_in_powers_of_ten": 1.1, "in_ωB97M-V": {"set_by": "the saddle", "ΔH_kJ_per_mol": 2, "log10_of_the_prefactor_of_exp(−ΔH/RT)_per_s": 1.9}}}, "species": [{"species": "Hf(NMe2)4", "name": "tetrakis(dimethylamido)hafnium (TDMAH)", "formula": "C8H24HfN4", "spin": "singlet", "starts_relaxed": {"by the learned potential": 32, "by DFT, until clearly higher": 2}, "in_PBE0-D3(BJ)": {"bonds_to_the_centre": [{"ligand": "NMe2", "count": 4, "distances_Å": {"Hf–N": 2.037}, "bond_order": 0.95, "relaxed_force_constant_N_per_m": 295, "ligand's_intrinsic_charge_e": -0.35}], "angles_degrees": {"N–Hf–N": [109, 110]}, "centre's_charge_e": {"intrinsic": 1.38, "Bader": 2.45}, "dipole_moment_D": 0.01, "highest_filled_level_eV": -5.77, "orbital_gap_eV": 5.47, "zero_point_energy_kJ_per_mol": 851.6, "entropy_at_298_K_J_per_mol_K": 632, "strongest_harmonic_infrared_bands_[cm⁻¹,km/mol]": [[989, 544], [1214, 177], [1290, 211], [2962, 997], [2994, 418]], "atoms_Å": "Hf 0.000 0.000 0.000; C -2.978 0.730 -0.700; N -1.653 0.371 -1.131; C -1.562 0.243 -2.564; H -3.298 1.694 -1.122; H -3.725 -0.018 -1.006; H -3.022 0.812 0.388; H -2.258 -0.514 -2.956; H -0.553 -0.059 -2.868; H -1.789 1.190 -3.077; C 2.290 -1.946 -0.928; N 0.897 -1.706 -0.658; C 0.079 -2.859 -0.944; H 2.461 -2.215 -1.982; H 2.885 -1.056 -0.715; H 2.688 -2.770 -0.318; H -0.980 -2.644 -0.759; H 0.353 -3.722 -0.319; H 0.166 -3.176 -1.994; C 2.376 1.677 0.791; N 1.301 1.558 -0.163; C 1.300 2.635 -1.117; H 2.343 0.863 1.524; H 2.324 2.622 1.354; H 3.363 1.642 0.306; H 0.472 2.526 -1.822; H 1.192 3.615 -0.628; H 2.233 2.668 -1.699; C -0.897 0.944 2.714; N -0.543 -0.226 1.950; C -0.604 -1.430 2.736; H -0.818 1.850 2.104; H -1.929 0.893 3.092; H -0.238 1.082 3.585; H -0.325 -2.298 2.136; H 0.078 -1.389 3.599; H -1.614 -1.607 3.134"}}, {"species": "H2S", "name": "hydrogen sulfide", "formula": "H2S", "smiles": "S", "spin": "singlet"}, {"species": "Hf(NMe2)3(SH)", "name": "tris(dimethylamido)(sulfanyl)hafnium", "formula": "C6H19HfN3S", "spin": "singlet", "starts_relaxed": {"by the learned potential": 32, "by DFT, until clearly higher": 2}, "in_PBE0-D3(BJ)": {"bonds_to_the_centre": [{"ligand": "NMe2", "count": 3, "distances_Å": {"Hf–N": 2.016}, "bond_order": 1.01, "relaxed_force_constant_N_per_m": 321, "ligand's_intrinsic_charge_e": -0.29}, {"ligand": "SH", "count": 1, "distances_Å": {"Hf–S": 2.485}, "bond_order": 0.88, "relaxed_force_constant_N_per_m": 163, "ligand's_intrinsic_charge_e": -0.43}], "angles_degrees": {"N–Hf–N": [108, 109, 111], "N–Hf–S": [106, 111, 112]}, "centre's_charge_e": {"intrinsic": 1.27, "Bader": 2.38}, "dipole_moment_D": 2.93, "highest_filled_level_eV": -6.24, "orbital_gap_eV": 5.85, "zero_point_energy_kJ_per_mol": 663.5, "entropy_at_298_K_J_per_mol_K": 586, "strongest_harmonic_infrared_bands_[cm⁻¹,km/mol]": [[984, 335], [1297, 155], [2973, 371], [2979, 218], [3016, 220]], "atoms_Å": "Hf 0.000 0.000 0.000; C -2.485 -1.128 -1.140; N -1.048 -1.287 -1.144; C -0.611 -2.333 -2.030; H -2.871 -0.885 -2.140; H -2.994 -2.039 -0.796; H -2.788 -0.310 -0.477; H -1.035 -3.306 -1.745; H 0.476 -2.428 -2.007; H -0.914 -2.140 -3.069; C 0.279 0.503 2.863; N -0.458 -0.319 1.929; C -1.391 -1.203 2.575; H 0.883 -0.103 3.552; H 0.962 1.181 2.337; H -0.389 1.132 3.466; H -1.928 -1.798 1.835; H -2.131 -0.647 3.167; H -0.882 -1.897 3.258; C 2.384 -0.080 -1.689; N 1.961 -0.322 -0.329; C 3.052 -0.675 0.539; H 1.528 0.178 -2.327; H 2.856 -0.966 -2.135; H 3.098 0.752 -1.757; H 2.693 -0.851 1.555; H 3.556 -1.592 0.201; H 3.813 0.117 0.581; S -0.652 2.350 -0.476; H -0.045 2.383 -1.676"}}, {"species": "HNMe2", "name": "dimethylamine", "formula": "C2H7N", "smiles": "CNC", "spin": "singlet"}], "run_times": ["search over shapes, conformers and spins, with the learned potential OrbMol-v2, 4 runs (3 to 37 atoms): 16 to 566 s each on 4 vCPUs (AMD EPYC).", "PBE0-D3(BJ) relaxations and vibrations, in the DFT code, 2 runs (30 to 37 atoms): 608 to 681 s each on 16 vCPUs (AMD EPYC).", "single points in four functionals, with PBE0's charges and bond orders, in the DFT code, 3 runs (30 to 40 atoms): 178 to 419 s each on 16 vCPUs (AMD EPYC).", "PBE0-D3(BJ) relaxations and vibrations, in the DFT code, 2 runs (3 to 10 atoms): 8 to 17 s each on 4 vCPUs (AMD EPYC).", "single points in four functionals, with PBE0's charges and bond orders, in the DFT code, 2 runs (3 to 10 atoms): 10 to 28 s each on 4 vCPUs (AMD EPYC).", "PBE0 single points without and with spin–orbit coupling, in the DFT code, 3 runs (30 to 40 atoms): 15 to 41 s each on 16 vCPUs (AMD EPYC).", "CCSD(T) in a triple-zeta basis, and MP2 in a quadruple-zeta one, in the DFT code (37 atoms): 112 s on one H100.", "PBE0 single points without and with spin–orbit coupling, in the DFT code, 2 runs (3 to 10 atoms): 3 to 4 s each on 4 vCPUs (AMD EPYC).", "CCSD(T) in a triple-zeta basis, and MP2 in a quadruple-zeta one, in the DFT code (3 atoms): 7 s on 4 vCPUs (AMD EPYC).", "CCSD(T) in a triple-zeta basis, and MP2 in a quadruple-zeta one, in the DFT code, 2 runs (30 to 40 atoms): 67 to 133 s each on one H200.", "CCSD(T) in a triple-zeta basis, and MP2 in a quadruple-zeta one, in the DFT code (10 atoms): 11 s on 8 vCPUs (AMD EPYC).", "search for the saddle point, with the learned potential OrbMol-v2 (40 atoms): 2,378 s on 4 vCPUs (AMD EPYC).", "PBE0-D3(BJ) saddle search and vibrations, in the DFT code (40 atoms): 593 s on 16 vCPUs (AMD EPYC)."]}